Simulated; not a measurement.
{"formula": "Cs3As", "space_group": "P6_3cm", "property": "the band gap in LAK, TASK, mTASK or HLE17, semilocal stand-ins for a hybrid", "method": {"name": "a meta-GGA made for gaps, starting from the crystal as relaxed in r²SCAN+rVV10", "program": "VASP 6.6.1", "settings": {"functional": "mTASK"}, "run_in": "mTASK", "in_general": "Each meta-GGA is self-consistent on the ground state's structure and magnetic order, without spin–orbit coupling. Against measured gaps, our mean signed errors for s–p semiconductors and for insulators over 4.5 eV were: TASK +0.1 and −0.5 eV, mTASK +0.4 and +0.5, LAK −0.2 and −2.4, HLE17 −0.3 and −1.7, and r²SCAN −0.6 and −2.5. All were low for oxides with empty d shells, and TASK averaged −0.7 in oxides and fluorides. VASP gives the levels, and our own scripts find the band edges. Any check in GPAW calls Libxc through a wrapper of our own for LAK and HLE17, and makes some of its PAW files afresh.", "caveats": ["Where Na or a heavier alkali is a main cation, and any other metal is Bi or of groups 1 and 2, mTASK can make a gap far too wide."]}, "notes": ["Where Na or a heavier alkali is a main cation, and any other metal is Bi or of groups 1 and 2, mTASK can make a gap far too wide. TASK gives CsK₂Sb 2.9 eV, and mTASK 3.4, for a measured 1.2 (as quoted by Aryal et al., 2025). In our 19 such crystals to which r²SCAN gives under 3.5 eV, TASK lay 1.1 eV over HSE06 on average, though HSE06 may itself be too low."], "values": {"band_gap_in_mTASK_in_eV": 2.79, "excess_of_the_least_direct_gap_over_the_band_gap_in_mTASK_in_eV": 0}, "structure": {"cell": {"a": 10.652, "c": 11.097}, "sites": [["Cs", "2a", 0, 0, 0], ["Cs", "4b", "1/3", "2/3", 0.1554], ["Cs", "6c", 0.29, 0, 0.2556], ["Cs", "6c", 0.3705, 0, 0.926], ["As", "6c", 0.3271, 0, 0.5894]], "relaxed_in": "r²SCAN+rVV10", "starting_structure": "a measured one from the Crystallography Open Database"}, "notes_on_the_results": {"notes": ["Band gap in mTASK, by VASP, on the structure that r²SCAN+rVV10 gave: 2.79 eV, direct, at Γ.", "Band gap in r²SCAN+rVV10 itself, by our DFT code in the ground state: 0.39 eV, indirect, from a point near k = (0.25, 0, 0) to Γ. Here k is in the reciprocal axes of the conventional cell."]}, "run_times": {"this_calculation": ["VASP, mTASK ground state and band-edge search (24 atoms, 3×3×3 k-mesh): 13 min on 16 vCPUs (AMD EPYC)."]}}